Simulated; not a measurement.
{"formula": "Ca3Pd9B2Bi", "space_group": "P-3m1", "property": "Bader charges", "method": {"name": "r²SCAN, with Bader's analysis of the density", "program": "our DFT code", "known_error": "In our tests on over 100 crystals, our DFT code's and VASP's mean charges of an element differed by 0.01 e in the median, and by about 0.3 e at most, in perchlorates, where our DFT code's match a calculation with all the electrons."}, "notes": ["Sites are numbered by element in the order of the structure's list, and are given only where an element's atoms differ by 0.05 e or more.", "A Bader charge is not an oxidation state: in a salt it's usually smaller, and in an alloy it also counts how the atoms share the space.", "Our own script averages the atoms' charges, and gives any maximum of the density on a bond between two like atoms of a non-metal or metalloid to those atoms.", "Electrons between the atoms, as in an electride, count as an atom's unless the density has a maximum there.", "The values leave out spin–orbit coupling."], "values": {"mean_charges_e": {"Ca": 1.42, "Pd": -0.48, "B": 0.17, "Bi": -0.28}, "charges_of_unlike_sites_e": {"Ca1": 1.36, "Ca2": 1.46, "Pd1": -0.34, "Pd2": -0.55}, "mean_basin_volumes_Å3": {"Ca": 13.8, "Pd": 21.0, "B": 6.3, "Bi": 30.3}}, "structure": {"cell": {"a": 5.854, "c": 9.217}, "sites": [["Ca", "1a", 0, 0, 0], ["Ca", "2d", "1/3", "2/3", 0.3485], ["Pd", "3e", 0.5, 0, 0], ["Pd", "6i", 0.1658, 0.8342, 0.7365], ["B", "2d", "1/3", "2/3", 0.8604], ["Bi", "1b", 0, 0, 0.5]], "relaxed_in": "r²SCAN", "starting_structure": "a calculated one from the Alexandria database"}, "ground_state": {"method": "r²SCAN", "program": "our DFT code", "energy_above_hull_meV_per_atom": 78, "magnetic_order": "none"}, "run_times": {"this_property": ["Our DFT code, r²SCAN single point with Bader charges (15 atoms, 450 k-points): 20 s on 16 vCPUs (Intel Xeon)."]}}